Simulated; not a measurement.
{"formula": "Sr(OH)2", "space_group": "Pnma", "property": "relaxed structure and ground state", "method": {"name": "rVV10", "program": "VASP 6.6.1", "in_general": "The crystal is relaxed with density functional theory in VASP, a plane-wave PAW code, using rVV10, a nonlocal van der Waals functional, with spin. DFT starts from a learned potential's guess (PET-MAD or PET-OMat) where that lies near the starting structure, and from the starting structure too where the guess goes far. A few collinear magnetic orders are tried wherever a moment survives, and the relaxation keeps the starting symmetry unless such an order lowers it. All this is at 0 K, for perfectly ordered crystals, without zero-point energy, spin–orbit coupling or a Hubbard U. VASP gives the energies, forces and stresses, and our own optimiser moves the atoms and the cell, with the stress corrected for the finite cutoff."}, "structure": {"cell": {"a": 9.903, "b": 3.927, "c": 6.063}, "sites": [["Sr", "4c", 0.1598, 0.25, 0.1021], ["O", "4c", 0.3746, 0.25, 0.8723], ["O", "4c", 0.3939, 0.25, 0.3468], ["H", "4c", 0.4084, 0.25, 0.1864], ["H", "4c", 0.4729, 0.25, 0.873]], "relaxed_in": "rVV10", "starting_structure": "a calculated one from the Materials Project", "before_relaxation": {"space_group": "Pnma", "cell": {"a": 9.838, "b": 3.913, "c": 6.011}, "sites": [["Sr", "4c", 0.1595, 0.25, 0.1024], ["O", "4c", 0.3752, 0.25, 0.8731], ["O", "4c", 0.3937, 0.25, 0.3457], ["H", "4c", 0.4079, 0.25, 0.1849], ["H", "4c", 0.4735, 0.25, 0.8713]]}}, "values": {"volume_Å3_per_atom": 11.79, "density_g_per_cm3": 3.43, "formation_energy_eV_per_atom": -1.959, "band_gap_eV": 3.83, "least_direct_gap_eV": 3.99, "magnetic_order": "none"}, "notes_on_the_results": {"notes": ["Relaxed Sr(OH)₂: space group Pnma, 20 atoms in the primitive cell, 11.79 Å³ per atom, 3.43 g/cm³", "Neighbours: Sr has 7 O at 2.54 to 2.75 Å. O1 has 1 H at 0.97 Å and 3 Sr (1 at 2.54 and 2 at 2.58 Å). O2 has 1 H at 0.98 Å and 4 Sr (2 at 2.56, 1 at 2.65 and 1 at 2.75 Å). H1 has 1 O at 0.98 Å, and faces 1 O at 1.93 Å (O–H···O 162°). H2 has 1 O at 0.97 Å, and faces 2 O at 2.71 Å (O–H···O 119°). The shortest Sr–Sr distance is 3.93 Å.", "Formation energy: −1.959 eV per atom, from fcc Sr (space group Fm-3m), O₂ molecules and H₂ molecules.", "Magnetism: no moments survive from a start with parallel spins.", "Band gap (rVV10): 3.83 eV, indirect, from the zone-boundary point k = (0, 0, 0.5) to Γ. The least direct gap is 3.99 eV, at Γ. Here k is in the reciprocal axes of the conventional cell."]}, "run_times": {"this_calculation": ["VASP, rVV10 single point, 2 runs (20 atoms): 54 s (96 k-points) and 1.9 min (24 k-points, spin-polarised, light settings) on 32 vCPUs (AMD EPYC).", "The learned potential PET-OMat, finite-difference Hessian to precondition DFT's relaxation (20 atoms): 11 s on 4 vCPUs (AMD EPYC).", "VASP, rVV10 relaxation (20 atoms, 24 k-points, 4 steps): 2.0 min on 32 vCPUs (AMD EPYC).", "VASP, rVV10 single point with band energies (20 atoms, 40 k-points, bands at 100 k-points): 3.6 min on 32 vCPUs (AMD EPYC).", "Together these used 4.5 vCPU-hours."]}}